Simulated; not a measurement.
{"formula": "Zr2NiAu", "space_group": "Amm2", "property": "relaxed structure and formation energy", "method": {"name": "r²SCAN", "program": "our DFT code", "known_error": "On alloys and other crystals with few anions or none in our tests, it missed measured formation enthalpies by 0.05 eV per atom and volumes by 1.5% on average. Its competing phases and elements may have used any of our builds. Put on one zero, their energies agreed within 0.13 meV per atom in nine of ten, but about one magnetic run in fifty ended in another state."}, "notes": ["A learned potential took the relaxation's first steps, and DFT finished it. No distortion of lower symmetry was looked for, except any that an order of spins or orbitals brings, so the crystal may be unstable against one.", "The values with spin–orbit coupling rest on a further run, with no atom moved. All the others leave it out. In our tests on six compounds, our DFT code and VASP differed by 0.01 eV per atom on average in the coupling's effect on the formation energy.", "The hull is built from a list of measured and predicted phases of these elements, in the same method. Most of those were relaxed by a learned potential and then loosely by DFT, which in a few left the potential's cell as it was.", "In our tests the cohesive energies of 22 transition metals missed by 0.4 eV per atom on average, and a compound carries its elements' errors in proportion.", "The states at the Fermi level are averaged over about 0.1 eV.", "A label such as Zr1 counts that element's sites, in the structure's order.", "The formation energy is relative to ω-Zr (lower in r²SCAN than its usual form), ferromagnetic fcc Ni and fcc Au.", "Our list of phases has no other structure of this formula, so none was compared."], "values": {"formation_energy_eV_per_atom": -0.464, "energy_above_hull_meV_per_atom": 63, "cohesive_energy_eV_per_atom": 5.33, "band_gap_eV": 0.0, "states_at_fermi_level_per_eV_per_atom": 0.82, "unenhanced_sommerfeld_coefficient_mJ_per_K2_per_mol_of_atoms": 1.93, "density_g_per_cm3": 9.76, "volume_Å3_per_atom": 18.63, "magnetic_order": "none", "formation_energy_with_spin_orbit_eV_per_atom": -0.5, "band_gap_with_spin_orbit_eV": 0.0, "states_at_fermi_level_with_spin_orbit_per_eV_per_atom": 0.81, "dimensions_of_bonding": 3, "is_polar": true, "nearest_neighbours_Å": {"Zr–Ni": 2.7, "Ni–Au": 2.73}, "neighbours": {"Zr1": "3 Ni (1 at 2.70 and 2 at 3.00 Å), 4 Au at 2.80 Å and 8 Zr (2 at 3.45, 4 at 3.48 and 2 at 3.64 Å)", "Zr2": "4 Ni at 2.76 Å, 3 Au (2 at 2.85 and 1 at 2.89 Å) and 8 Zr (2 at 3.45, 4 at 3.48 and 2 at 3.64 Å)", "Ni": "7 Zr (1 at 2.70, 4 at 2.76 and 2 at 3.00 Å) and 2 Au at 2.73 Å", "Au": "2 Ni at 2.73 Å and 7 Zr (4 at 2.80, 2 at 2.85 and 1 at 2.89 Å)"}, "shortest_distances_of_other_pairs_Å": {"Ni–Ni": 3.45, "Au–Au": 3.45}, "lowest_mixture_of_other_formulas": [{"formula": "ZrAu", "space_group": "P4/nmm", "share_of_atoms": 0.5, "formation_energy_eV_per_atom": -0.599, "structure_is_by_analogy": true}, {"formula": "ZrNi", "space_group": "Cmcm", "share_of_atoms": 0.5, "formation_energy_eV_per_atom": -0.456, "structure_is_from": "the Materials Project"}], "energy_above_that_mixture_meV_per_atom": 63}, "structure": {"cell": {"a": 4.186, "b": 3.451, "c": 10.317}, "sites": [["Zr", "2a", 0, 0, 0], ["Zr", "2b", 0.5, 0, 0.2885], ["Ni", "2a", 0, 0, 0.7384], ["Au", "2b", 0.5, 0, 0.5684]], "relaxed_in": "r²SCAN", "before_relaxation": {"source": "a calculated one from the Alexandria database", "space_group": "Amm2", "cell": {"a": 4.265, "b": 3.414, "c": 10.416}, "sites": [["Zr", "2a", 0, 0, 0], ["Zr", "2b", 0.5, 0, 0.2942], ["Ni", "2a", 0, 0, 0.7396], ["Au", "2b", 0.5, 0, 0.5734]]}}, "notes_on_the_results": {"notes": ["No lower state came from starting with parallel or opposed spins. The first, coarse run had moments, which died in the relaxation."]}, "run_times": {"relaxation_and_ground_state": ["The learned potential PET-OMat, first guess at the structure, which DFT may not use (4 atoms): 6 s on 4 vCPUs (Intel Xeon).", "Our DFT code, r²SCAN single point, 17 runs: from 8 s (4 atoms, 400 k-points, light settings) to 70 s (8 atoms, 200 k-points, spin-polarised, light settings) on 4 vCPUs (Intel Xeon), summing to 9.0 min.", "Our DFT code, r²SCAN single point (8 atoms, 270 k-points, spin-polarised, light settings): 48 s on 16 vCPUs (Intel Xeon).", "Our DFT code, r²SCAN relaxation, 3 runs (4 atoms): from 16 s (540 k-points, spin-polarised, 6 steps) to 31 s (3,000 k-points, 5 steps) on 16 vCPUs (Intel Xeon), summing to 75 s.", "Our DFT code, r²SCAN single point with band energies (4 atoms, 576 k-points, bands at 490 k-points): 42 s on 4 vCPUs (Intel Xeon).", "Our DFT code, r²SCAN single point with density of states (4 atoms, 1,944 k-points): 43 s on 4 vCPUs (Intel Xeon).", "Our DFT code, r²SCAN+SOC single point with density of states (4 atoms, 1,944 k-points): 57 s on 16 vCPUs (Intel Xeon).", "Together these used 90 vCPU-minutes."]}}